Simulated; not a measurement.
{"formula": "Ba2Rh2SnSi", "space_group": "P4mm", "property": "Bader charges", "method": {"name": "r²SCAN+rVV10, with Bader's analysis of the density", "program": "our DFT code", "known_error": "In our tests on over 100 crystals, our DFT code's and VASP's mean charges of an element differed by 0.01 e in the median, and by about 0.3 e at most, in perchlorates, where our DFT code's match a calculation with all the electrons."}, "notes": ["Sites are numbered by element in the order of the structure's list, and are given only where an element's atoms differ by 0.05 e or more.", "A Bader charge is not an oxidation state: in a salt it's usually smaller, and in an alloy it also counts how the atoms share the space.", "Our own script averages the atoms' charges, and gives any maximum of the density on a bond between two like atoms of a non-metal or metalloid to those atoms.", "Electrons between the atoms, as in an electride, count as an atom's unless the density has a maximum there.", "The values leave out spin–orbit coupling.", "The remaining notes are on the crystal's structure and ground state.", "r²SCAN+rVV10 can give a metal moments that are too large, or that the real one lacks, and can choose the wrong order."], "caution": "The crystal's structure or ground state is in some doubt; see the notes after the results.", "values": {"mean_charges_e": {"Ba": 0.98, "Rh": -0.9, "Sn": -0.31, "Si": 0.16}, "charges_of_unlike_sites_e": {"Ba1": 1.03, "Ba2": 0.92}, "mean_basin_volumes_Å3": {"Ba": 39.8, "Rh": 20.8, "Sn": 31.8, "Si": 23.7}}, "structure": {"cell": {"a": 4.241, "c": 9.832}, "sites": [["Ba", "1a", 0, 0, 0], ["Ba", "1b", 0.5, 0.5, 0.4], ["Rh", "2c", 0.5, 0, 0.7249], ["Sn", "1a", 0, 0, 0.5678], ["Si", "1b", 0.5, 0.5, 0.8297]], "relaxed_in": "r²SCAN+rVV10", "starting_structure": "a calculated one from the Open Quantum Materials Database"}, "ground_state": {"method": "r²SCAN+rVV10", "program": "our DFT code", "energy_above_hull_meV_per_atom": 78, "magnetic_order": "ferromagnetic", "kind_of_order_is_decided_in_this_method": false}, "notes_on_the_results": {"notes": ["The remaining notes are on the crystal's structure and ground state.", "The magnetic order is undecided, since a rougher run with opposed spins, which are slight within the atomic spheres, ended near or below parallel spins and wasn't followed up."]}, "run_times": {"this_property": ["Our DFT code, r²SCAN+rVV10 single point with Bader charges (6 atoms, 486 k-points, spin-polarised): 1.8 min on 4 vCPUs (AMD EPYC)."]}}